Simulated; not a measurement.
{"material": "amorphous Zr₀.₇Tm₀.₃O₁.₈₅ on 4H-SiC", "family": "amorphous insulators on GaN and silicon carbide", "design": {"channel": "4H-SiC", "host": "Zr", "guest": "Tm", "share": 0.3, "nitrogen": 0}, "what": "one cell of amorphous Zr₀.₇Tm₀.₃O₁.₈₅", "formula": "Tm10Zr24O63", "method": "Quenched from the melt with the learned potential PET-MAD, which also gave the vibrations, and relaxed with its cell in r²SCAN (our DFT code). The gap with vibrations is from one snapshot, so its difference from the gap at rest is noisy. A gap is at Γ. It passes over one filled level for every 20 anions, and up to as many empty ones that are spread over fewer than ten atoms. The optical permittivity is from r²SCAN in VASP.", "check_against_measurements": {"summary": "Barriers for holes were compared with 18 photoemission values from three groups, mostly of simple oxides on GaN. A change of insulator within one group's values was 0.63 eV off, against 1.03 eV for predicting no change, but among the metal oxides alone it was hardly better than predicting no change. Barriers for electrons failed the same check (1.6 eV off, no better than no change), and oxynitrides, the interface's own dipole and the other properties are unchecked.", "properties": {"barrier for holes": {"bar": "missed, with an error in a change of 0.63 eV, where 0.5 was allowed and predicting no change gives 1.03", "least_change_taken_as_resolved": "0.65 eV"}}, "failed": {"barrier for electrons": "an error in a change of 1.63 eV, against a bar of 0.50 and 1.60 for predicting no change"}}, "known_limit": "Against 12 measured cases on GaN and SiC, ten of this method's conduction edges were within about 0.8 eV, as often high as low. MgO's was about 3 eV too low, and that of an oxide of Al and Ti 1.5 eV too high. So a change in the barrier for electrons between insulators was no better than predicting none. Where our DFT code holds a lanthanide's 4f shell in the core, it uses pslibrary's PAW files with an added f projector. That projector was set by agreement with VASP, so a repeat in VASP isn't wholly independent.", "caveats": ["The learned potential treated Tm as Lu. DFT has Tm with its 4f shell in the core, so the edges leave out any 4f levels.", "By our own rule, a cell is partly crystallised if its cations' strongest Bragg peak is over half a perfect crystal's. Glassy ones have 0.15 to 0.4 of it, and some lie between.", "The hybrid's gaps of these glasses can miss those of real films by about 2 eV either way. Silica's is 9.9 eV against a measured 8.9 (Afanas'ev and Stesmans, 2000), and MgO's barriers on GaN are 2.3 eV for holes and 0.1 for electrons, against a measured 1.2 and 2.8 (Supardan and colleagues, 2019)."], "quench_ps": 13.8, "partly_crystallised": true, "density_g_cm3": 6.35, "optical_permittivity_zz": 4.263, "gap_ev": {"r2scan": 4.241, "hse06": 5.316, "dielectric_dependent_pbe0": 5.937, "dielectric_dependent_pbe0_with_vibrations": 5.812}, "cations": {"Tm": {"anions_around": 6.7, "median_bond_angstrom": 2.234}, "Zr": {"anions_around": 6.583, "median_bond_angstrom": 2.132}}, "largest_force_left_ev_angstrom": 0.036, "structure_from_learned_potential": {"lattice_angstrom": [[10.864, 0.0, 0.0], [0.0, 10.864, 0.0], [0.0, 0.0, 10.864]], "sites_fractional": [["O", 0.1915, 0.4077, 0.7893], ["O", 0.057, 0.7117, 0.3771], ["O", 0.1641, 0.8819, 0.5703], ["O", 0.0253, 0.2376, 0.271], ["Tm", 0.6758, 0.9887, 0.4709], ["O", 0.9634, 0.7019, 0.634], ["O", 0.2663, 0.1838, 0.8607], ["Tm", 0.8604, 0.2307, 0.5823], ["Zr", 0.7903, 0.7295, 0.6952], ["O", 0.5198, 0.424, 0.9896], ["O", 0.0226, 0.8243, 0.977], ["Tm", 0.1967, 0.8749, 0.3738], ["O", 0.5878, 0.8049, 0.3508], ["O", 0.2931, 0.1004, 0.0974], ["O", 0.2183, 0.6438, 0.8846], ["Tm", 0.3941, 0.337, 0.8441], ["O", 0.4904, 0.989, 0.7997], ["O", 0.3716, 0.9212, 0.2868], ["Zr", 0.1238, 0.2284, 0.7168], ["Zr", 0.601, 0.4246, 0.6222], ["O", 0.7348, 0.3609, 0.5106], ["O", 0.7473, 0.5421, 0.6739], ["Zr", 0.6541, 0.2732, 0.0294], ["O", 0.3059, 0.6009, 0.1184], ["Zr", 0.1346, 0.4862, 0.9583], ["Zr", 0.8944, 0.7972, 0.3423], ["Zr", 0.1463, 0.3181, 0.3904], ["O", 0.7803, 0.9452, 0.2681], ["Tm", 0.3162, 0.9395, 0.6884], ["O", 0.7829, 0.8707, 0.0075], ["O", 0.7176, 0.094, 0.6327], ["O", 0.8058, 0.1437, 0.4059], ["O", 0.7795, 0.2208, 0.1718], ["Tm", 0.9093, 0.389, 0.1726], ["Zr", 0.8953, 0.6998, 0.0065], ["Zr", 0.1581, 0.6009, 0.2587], ["Zr", 0.4102, 0.7437, 0.2102], ["O", 0.5026, 0.3512, 0.4596], ["Zr", 0.4921, 0.7748, 0.5229], ["O", 0.2554, 0.1222, 0.6267], ["O", 0.3294, 0.6949, 0.3802], ["Zr", 0.6665, 0.8708, 0.1412], ["Zr", 0.4022, 0.0174, 0.9611], ["Zr", 0.9147, 0.091, 0.2548], ["Zr", 0.3984, 0.1848, 0.5191], ["O", 0.8146, 0.6464, 0.425], ["O", 0.4891, 0.2387, 0.6783], ["O", 0.2479, 0.9292, 0.8802], ["O", 0.0439, 0.5866, 0.1078], ["O", 0.5428, 0.1205, 0.386], ["O", 0.0305, 0.4704, 0.323], ["O", 0.0065, 0.1002, 0.6207], ["O", 0.3885, 0.8399, 0.043], ["O", 0.2688, 0.4378, 0.2959], ["O", 0.0023, 0.0701, 0.0861], ["Zr", 0.4182, 0.0931, 0.2423], ["Tm", 0.9015, 0.0089, 0.9234], ["O", 0.8823, 0.8933, 0.7615], ["O", 0.3667, 0.7467, 0.6547], ["Zr", 0.6647, 0.6105, 0.3089], ["O", 0.9742, 0.5522, 0.8897], ["O", 0.7364, 0.4516, 0.2606], ["O", 0.2836, 0.3348, 0.5232], ["O", 0.0452, 0.1328, 0.8571], ["O", 0.4494, 0.9648, 0.5399], ["O", 0.5188, 0.2733, 0.1846], ["O", 0.7405, 0.1341, 0.9197], ["O", 0.6663, 0.3376, 0.7853], ["O", 0.8464, 0.8844, 0.5021], ["O", 0.0325, 0.3363, 0.5334], ["O", 0.5432, 0.0108, 0.1107], ["O", 0.019, 0.9553, 0.3386], ["O", 0.9322, 0.3301, 0.7467], ["O", 0.1929, 0.7846, 0.1902], ["O", 0.7753, 0.6651, 0.8703], ["O", 0.8165, 0.7097, 0.189], ["Tm", 0.9864, 0.5513, 0.5061], ["Zr", 0.4138, 0.4324, 0.1347], ["O", 0.1925, 0.5504, 0.5183], ["O", 0.5038, 0.1896, 0.9343], ["O", 0.039, 0.337, 0.0291], ["Zr", 0.3765, 0.4965, 0.4496], ["O", 0.5834, 0.7044, 0.1419], ["Zr", 0.1416, 0.183, 0.0112], ["Zr", 0.2089, 0.7886, 0.9974], ["Zr", 0.6138, 0.1305, 0.7777], ["Tm", 0.6635, 0.2806, 0.3432], ["O", 0.2856, 0.1665, 0.3547], ["O", 0.5512, 0.5884, 0.4956], ["O", 0.4231, 0.483, 0.6822], ["O", 0.6437, 0.814, 0.6146], ["Tm", 0.2586, 0.5888, 0.6978], ["O", 0.7839, 0.4083, 0.0072], ["O", 0.2756, 0.3637, 0.0258], ["Zr", 0.9897, 0.9185, 0.6126], ["Zr", 0.8242, 0.451, 0.8277], ["O", 0.4846, 0.5403, 0.2772]]}, "structure_after_r2scan": {"lattice_angstrom": [[10.695, 0.142, 0.047], [0.142, 10.795, 0.155], [0.047, 0.155, 11.072]], "sites_fractional": [["O", 0.1949, 0.4093, 0.789], ["O", 0.0566, 0.709, 0.3732], ["O", 0.1709, 0.8795, 0.5718], ["O", 0.0444, 0.2356, 0.2422], ["Tm", 0.6742, 0.9886, 0.4783], ["O", 0.9697, 0.6949, 0.6321], ["O", 0.2653, 0.1835, 0.8761], ["Tm", 0.8625, 0.2289, 0.5851], ["Zr", 0.7919, 0.729, 0.6955], ["O", 0.5184, 0.424, 0.9868], ["O", 0.0184, 0.8176, 0.9773], ["Tm", 0.1987, 0.8692, 0.3761], ["O", 0.6097, 0.8106, 0.3568], ["O", 0.291, 0.1032, 0.1066], ["O", 0.2185, 0.6465, 0.8817], ["Tm", 0.3943, 0.3404, 0.8445], ["O", 0.4898, 0.9936, 0.8048], ["O", 0.3765, 0.9164, 0.2883], ["Zr", 0.1238, 0.2231, 0.7335], ["Zr", 0.6015, 0.4272, 0.6182], ["O", 0.738, 0.3649, 0.5082], ["O", 0.7498, 0.5425, 0.6719], ["Zr", 0.6548, 0.2689, 0.0312], ["O", 0.3008, 0.6075, 0.1134], ["Zr", 0.1334, 0.4866, 0.9508], ["Zr", 0.8901, 0.7986, 0.3459], ["Zr", 0.1474, 0.3115, 0.3819], ["O", 0.7862, 0.9524, 0.2648], ["Tm", 0.3236, 0.937, 0.6927], ["O", 0.7744, 0.8667, 0.005], ["O", 0.7177, 0.0916, 0.6359], ["O", 0.813, 0.1467, 0.4095], ["O", 0.782, 0.2239, 0.175], ["Tm", 0.9106, 0.3932, 0.1656], ["Zr", 0.8848, 0.6974, 0.0048], ["Zr", 0.1466, 0.5993, 0.2491], ["Zr", 0.4038, 0.7403, 0.2068], ["O", 0.5044, 0.3513, 0.4609], ["Zr", 0.4937, 0.774, 0.5169], ["O", 0.2615, 0.1257, 0.6397], ["O", 0.3347, 0.6976, 0.3838], ["Zr", 0.6678, 0.8768, 0.147], ["Zr", 0.3956, 0.0266, 0.962], ["Zr", 0.9185, 0.0939, 0.258], ["Zr", 0.4004, 0.1859, 0.5221], ["O", 0.8164, 0.6432, 0.4247], ["O", 0.488, 0.2417, 0.6802], ["O", 0.2464, 0.9302, 0.8794], ["O", 0.034, 0.5779, 0.1037], ["O", 0.5446, 0.123, 0.3853], ["O", 0.0253, 0.468, 0.3197], ["O", 0.0094, 0.0944, 0.6387], ["O", 0.3852, 0.8466, 0.0464], ["O", 0.2671, 0.4404, 0.2924], ["O", 0.9957, 0.0572, 0.0896], ["Zr", 0.4197, 0.0918, 0.246], ["Tm", 0.9044, 0.9989, 0.9233], ["O", 0.8859, 0.886, 0.7622], ["O", 0.373, 0.7454, 0.6519], ["Zr", 0.6652, 0.6129, 0.3107], ["O", 0.9704, 0.5561, 0.8852], ["O", 0.7388, 0.4551, 0.2578], ["O", 0.2807, 0.3338, 0.5121], ["O", 0.0426, 0.1319, 0.871], ["O", 0.454, 0.968, 0.5404], ["O", 0.5179, 0.2753, 0.1854], ["O", 0.7432, 0.1326, 0.9217], ["O", 0.671, 0.3358, 0.7783], ["O", 0.8469, 0.88, 0.5073], ["O", 0.0267, 0.3272, 0.5164], ["O", 0.543, 0.0187, 0.1111], ["O", 0.019, 0.9572, 0.3505], ["O", 0.9409, 0.3352, 0.7397], ["O", 0.1879, 0.7872, 0.1896], ["O", 0.7663, 0.6629, 0.8683], ["O", 0.8183, 0.714, 0.1921], ["Tm", 0.9817, 0.5428, 0.5048], ["Zr", 0.4136, 0.4347, 0.1319], ["O", 0.1911, 0.5513, 0.5175], ["O", 0.5048, 0.1918, 0.9343], ["O", 0.0308, 0.3391, 0.0144], ["Zr", 0.372, 0.4977, 0.4455], ["O", 0.5831, 0.7126, 0.1488], ["Zr", 0.1294, 0.1804, 0.0282], ["Zr", 0.2095, 0.7875, 0.9968], ["Zr", 0.6161, 0.1321, 0.7805], ["Tm", 0.6661, 0.2842, 0.3442], ["O", 0.2839, 0.1568, 0.3626], ["O", 0.5533, 0.5881, 0.4881], ["O", 0.4186, 0.4852, 0.6724], ["O", 0.6419, 0.8107, 0.6142], ["Tm", 0.2504, 0.5965, 0.6924], ["O", 0.7795, 0.4064, 0.003], ["O", 0.2738, 0.3703, 0.0296], ["Zr", 0.9927, 0.9139, 0.6126], ["Zr", 0.8238, 0.4512, 0.8259], ["O", 0.4824, 0.5432, 0.2721]]}, "run_times": ["r²SCAN and HSE06 on the channel's crystal in our DFT code (8 atoms): 8 s on 16 vCPUs (Intel Xeon).", "melt, quench and vibrations of the glass with PET-MAD, 6 runs (97 atoms): 1,408 to 1,802 s each on 4 vCPUs (AMD EPYC).", "r²SCAN relaxation of the glass in our DFT code, 6 runs (97 atoms): 163 to 649 s each on 16 vCPUs (Intel Xeon).", "levels of the glass in our DFT code, once with HSE06 and twice with dielectric-dependent PBE0, 6 runs (97 atoms): 340 to 589 s each on 16 vCPUs (Intel Xeon).", "melt and quench of the insulator on the channel with PET-MAD, 10 runs (274 atoms): 843 to 2,779 s each on 16 vCPUs (AMD EPYC, Intel Xeon).", "r²SCAN relaxation of the stack in our DFT code, 10 runs (370 atoms): 366 to 692 s each on 16 vCPUs (Intel Xeon)."]}